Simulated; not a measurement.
{"formula": "CaGeIrO5", "space_group": "C2/c", "property": "altermagnetism and spin splitting", "method": {"name": "r²SCAN", "program": "dft", "known_error": "Its classing of a given order agreed with a second analysis for all 137 antiferromagnets in our tests, and r²SCAN overstated the largest splitting by 40% in the one metal that we set against photoemission (Yang et al., arXiv:2405.12575)."}, "notes": ["These values belong to the calculated collinear order, which may well not be the real one, and another order would have others.", "The remaining notes are on the crystal's structure and ground state.", "The ground state's two gaps alone don't show whether spin–orbit coupling has inverted the bands.", "With spin–orbit coupling a gap in r²SCAN is usually too narrow, unless the bands are inverted, so it needn't be nearer the real one than the gap without.", "r²SCAN can choose the wrong magnetic order, or give one to a crystal that really has none."], "caution": "Some of these results are doubtful; see the notes after them.", "structure": {"cell": {"a": 6.693, "b": 9.03, "c": 7.065, "beta": 114.79}, "sites": [["Ca", "4e", 0, 0.3369, 0.25], ["Ge", "4e", 0, 0.6877, 0.25], ["Ir", "4a", 0, 0, 0], ["O", "4e", 0, 0.0818, 0.25], ["O", "8f", 0.115, 0.2093, 0.6105], ["O", "8f", 0.1845, 0.438, 0.9307]], "relaxed_in": "r²SCAN", "starting_structure": "a calculated one from the Alexandria database"}, "values": {"is_altermagnet": true, "largest_spin_moment_within_a_sphere_μB": 0.2, "wave_type": "d", "mean_splitting_in_the_top_1_eV_of_filled_states_eV": 0.033, "mean_splitting_in_the_bottom_1_eV_of_empty_states_eV": 0.016, "largest_splitting_in_those_filled_states_eV": 0.155, "is_clearly_below_other_sorts_of_order": false, "best_other_order_less_best_altermagnet_meV_per_magnetic_atom": -0.2}, "ground_state": {"method": "r²SCAN", "program": "dft", "energy_above_hull_meV_per_atom": 50, "magnetic_order": "antiferromagnetic"}, "notes_on_the_results": {"notes": ["In the calculated order, spins are opposed in all of the Ir–Ir pairs at 3.53 Å. The real crystal's pattern can be another.", "It is an altermagnet, of d-wave type. No translation or inversion takes one spin's atoms to the other's, but a twofold rotation does. So the two spins' bands are split, with a sign that changes across two surfaces through Γ. Of the orders that were searched, the best that isn't an altermagnet lies within 1 meV per Ir of it, which is too close to rank. That compares the best order of each sort on the structure and k-points of the search's rougher runs, and so leaves out what each gains by relaxing. An order that alternates from cell to cell is no altermagnet. For each of the 5 distinct ways to double the cell, the one that is most like this order was also run, with no atom moved from this order's own relaxed structure. The lowest of those, which alternates across the (010) planes, lies within 1 meV per Ir of it, which is too close to rank. The energy that is given for the best other order counts the lowest of the doubled cells too.", "The splittings leave out spin–orbit coupling, and are between each band and the same band of the other spin at its k-point. A mean splitting is over a mesh of 1,009 k-points that is skewed to keep off the planes where symmetry allows no splitting. The largest splitting found in the top 1 eV of the filled states is 0.15 eV, between −0.50 and −0.35 eV from the valence top, at a point near k = (0.38, 0.32, −0.59). Bands are paired in order of energy, which understates a splitting where they cross. Here k is in the reciprocal axes of the conventional cell. Spin–orbit coupling can quench or turn the moments of Ir, so the real order is unsure.", "The remaining notes are on the crystal's structure and ground state.", "In r²SCAN, a gap as narrow as this crystal's is often half the real one, or less.", "Spin–orbit coupling takes the ground state's largest spin moment from 0.21 to 0.11 μB."]}, "run_times": {"this_property": ["r²SCAN single point with band energies (16 atoms, 504 k-points, bands at 504 k-points, spin-polarised): 88 s on 16 vCPUs (AMD EPYC).", "r²SCAN single point, 9 runs (spin-polarised): from 21 s (16 atoms, 144 k-points) to 99 s (32 atoms, 72 k-points) on 16 vCPUs (AMD EPYC), summing to 6.1 min.", "Together these used 2.0 vCPU-hours."]}}